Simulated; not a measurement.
{"property": "how strain changes a point defect's energies", "host": "rock-salt TiN", "formula": "TiN", "defect": "Pd on a site of Ti", "symbol": "Pd_Ti", "method": "Plane-wave PAW DFT, in a supercell of 128 sites with 6×6×6 k-points, Methfessel–Paxton smearing of 0.2 eV and the defect's own symmetry, at 0 K and without vibrations, dispersion or spin–orbit coupling. It started on that site and was rattled and relaxed, and no other site was searched. PBEsol relaxed the atoms to 0.005 eV/Å without strain, and to 0.01 at each strain of the series. r²SCAN and RPBE each moved the atoms again, without strain. Each method has its own lattice and elastic constants, and its cutoff's middle is 510 eV in PBEsol, 570 eV in r²SCAN and 510 eV in RPBE. Each relaxed cell was searched for lower electronic states of that symmetry. A strained one starts from the unstrained structure and magnetic order, so another form may come lower under strain. Dipoles come from the stress less the perfect supercell's, averaged over the defect's own symmetry.", "known_error": "On about 4×4×4 k-points the main method (PBEsol, or RPBE in Fe, Co and Ni) missed 63 measured volumes of solutes and vacancies in elemental metals by just over 25% of their mean size on average, with every clear sign right, which narrowly fails a mark that was set beforehand. It was worst in iron and for both vacancies that were checked, whose contractions came out about twice the measured ones. No compound was checked. The series' departures from straight lines depend on the k-mesh, and are unsure.", "definitions": "Strain and stress are positive in tension. The conventional cell's a lies along x and its b in the plane of x and y, and tensors are listed as xx, yy, zz, yz, xz and xy. The elastic dipole is minus the formation energy's slope in the strain, with the atoms' chemical potentials fixed. The relaxation volume is that energy's slope in the pressure, where 1 Å³ is 6.24 meV/GPa. It's the crystal's change of volume at a fixed number of sites. An atom's listed neighbours are only its nearest, and may leave out bonds that are over about a tenth longer. Under biaxial strain the crystal is a film on the named plane with a free face, and under uniaxial stress a bar along the named direction with free sides, both by linear elasticity. Slopes are for the printed orientation under each equivalent plane or direction. The series takes at each sign the one that lowers the energy most, as if the defect could turn.", "notes": [], "host_crystal": {"space_group": "Fm-3m", "a_b_c_Å": {"PBEsol": [4.204, 4.204, 4.204], "r²SCAN": [4.232, 4.232, 4.232], "RPBE": [4.274, 4.274, 4.274]}, "volume_per_atom_Å3": {"PBEsol": 9.29, "r²SCAN": 9.47, "RPBE": 9.76}, "bulk_modulus_GPa": {"PBEsol": 301, "r²SCAN": 296, "RPBE": 262}, "elastic_constants_in_PBEsol_GPa": {"C11": 644, "C12": 129, "C44": 173}}, "structure_in_PBEsol": {"point_group_within_0.04_Å": "4mm", "in_words": "One Pd has 1 N at 1.98 Å, and lies 0.36 Å from a site of Ti, which in the perfect crystal has 6 neighbours at a mean 2.10 Å.", "nearest_atoms_Å": ["Pd 0.00 0.00 0.00", "N -1.98 0.00 0.00"]}, "Bader_charges_and_volumes_in_PBEsol": "Pd +0.29 e and 13.1 Å³; the perfect host's N -1.73 e and 10.8 Å³; the perfect host's Ti +1.73 e and 7.8 Å³", "elastic_dipole_eV": {"PBEsol": [11.5, 8.0, 8.0, 0.0, 0.0, 0.0], "r²SCAN": [11.6, 8.4, 8.4, 0.0, 0.0, 0.0], "RPBE": [11.2, 8.2, 8.2, 0.0, 0.0, 0.0]}, "relaxation_volume_Å3": {"PBEsol": 4.9, "r²SCAN": 5.1, "RPBE": 5.6}, "slopes_of_the_formation_energy": {"meV_per_%_of_biaxial_strain": {"(0 0 1), (0 1 0)": {"PBEsol": -163, "r²SCAN": -163, "RPBE": -156}, "(1 0 0)": {"PBEsol": -115, "r²SCAN": -117, "RPBE": -113}}, "meV_per_%_of_strain_under_uniaxial_stress": {"[1 0 0]": {"PBEsol": -88, "r²SCAN": -86, "RPBE": -81}, "[0 1 0], [0 0 1]": {"PBEsol": -48, "r²SCAN": -48, "RPBE": -46}}}, "agreement_of_the_methods": "Each of the defect's volumes and slopes has 3 methods. Of the 5 that aren't close to zero, they agree on every sign, and their range is a median 5% of the largest size.", "series_in_PBEsol": {"hydrostatic_pressure": {"volume_change_%": [-1.5, 0.0, 1.5], "pressure_GPa": [4.67, 0.0, -4.36], "defect": {"change_in_formation_energy_meV": [139, 0, -137], "mean_distance_from_Pd_to_its_1_nearest_N_Å": [1.976, 1.977, 1.979]}}, "biaxial_strain_on_(0 0 1)_unless_another_is_named": {"strain_%": [-2.0, -1.0, 0.0, 1.0, 2.0], "stress_GPa": [-16.43, -7.69, 0.0, 6.76, 12.67], "volume_change_per_unit_strain": 1.6, "defect": {"plane": ["(1 0 0)", "(1 0 0)", null, "(0 0 1)", "(0 0 1)"], "change_in_formation_energy_meV": [191, 106, 0, -170, -354], "mean_distance_from_Pd_to_its_1_nearest_N_Å": [1.988, 1.982, 1.977, 1.983, 1.988]}}, "uniaxial_stress_along_[1 0 0]_unless_another_is_named": {"strain_%": [-1.0, 0.0, 1.0], "stress_GPa": [-6.35, 0.0, 5.67], "volume_change_per_unit_strain": 0.67, "defect": {"direction": ["[0 1 0]", null, "[1 0 0]"], "change_in_formation_energy_meV": [43, 0, -95], "mean_distance_from_Pd_to_its_1_nearest_N_Å": [1.98, 1.977, 1.984]}}}, "run_times": ["PBEsol relaxation, in the DFT code (128 atoms): 95 s on 32 vCPUs (AMD EPYC 9755).", "PBEsol relaxation and search for lower states of the perfect supercell, in the DFT code (128 atoms): 64 s on 32 vCPUs (AMD EPYC).", "PBEsol relaxation and search for lower states, in the DFT code (128 atoms): 522 s on 32 vCPUs (AMD EPYC).", "PBEsol relaxations and searches for lower states under strain of the perfect supercell, in the DFT code, 5 runs (128 atoms): 137 to 881 s each on 32 vCPUs (AMD EPYC, Intel Xeon).", "PBEsol relaxations and searches for lower states under strain, in the DFT code, 3 runs (128 atoms): 1,330 to 1,793 s each on 32 vCPUs (AMD EPYC, Intel Xeon).", "PBEsol relaxations and searches for lower states under strain, in the DFT code, in which at least one calculation stopped for want of memory (128 atoms): 3,617 s on 32 vCPUs (Intel Xeon).", "r²SCAN relaxation and search for lower states of the perfect supercell, in the DFT code (128 atoms): 95 s on 32 vCPUs (AMD EPYC).", "r²SCAN relaxation and search for lower states, in the DFT code (128 atoms): 674 s on 32 vCPUs (AMD EPYC).", "RPBE relaxation and search for lower states of the perfect supercell, in the DFT code (128 atoms): 60 s on 32 vCPUs (AMD EPYC).", "RPBE relaxation and search for lower states, in the DFT code (128 atoms): 506 s on 32 vCPUs (AMD EPYC)."]}